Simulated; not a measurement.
{"subject": "Segregation of Nb in place of Al to the Σ5 (310)[001] symmetric tilt boundary of RhAl (CsCl type)", "series": ["Guests in place of Al at the Σ5 (310)[001] symmetric tilt boundary of RhAl (CsCl type), in which the guest changes", "Nb in place of Al at the grain boundaries of RhAl (CsCl type), in which the boundary changes"], "method": "Plane-wave PAW r²SCAN, at a cutoff of 450 eV, with no spin–orbit coupling, zero-point energy or entropy. The periodic cell has 156 sites and one guest for every 0.84 nm² of the boundary, 8.9 Å from its images. Its size is fixed, and its second boundary, whose atoms are held, is 12.7 Å away. The learned potential PET-MAD proposed forms at the boundary from 33 starts. r²SCAN relaxed 4 of those forms, mostly the likeliest to be lowest. The perfect crystal, in a cell of 128 sites, was searched likewise. Throughout, the perfect crystal included, the guest replaces one Al atom. It may prefer another sort of site, which isn't compared here. A guest beside a vacancy wasn't tried, and a large one may lie lower there. Relaxations ran to 0.015 eV/Å, looser than the program's default, on 5 k-points with a Gaussian smearing of 0.25 eV. Each energy is a single point on 27 k-points, at a smearing of 0.15 eV, with a search for lower electronic states, extrapolated to no smearing. In those the program solves a few k-points and interpolates to the rest, which isn't its default, and the search's trials take a coarser mesh. The other cells' meshes are about as dense. The other methods are such single points on r²SCAN's lowest structures, scaled to their own volume of RhAl: PBEsol (360 eV, lengths × 0.9977) and RPBE (360 eV, lengths × 1.0142). Neighbours are an element's atoms up to 1.25 times as far as its nearest. A Bader charge is left out where the program warned that the basins are ill-defined. A segregation energy is a form's energy less that of the guest's lowest form in the perfect crystal, so a negative one means that the boundary binds it. Whether the guest would dissolve or precipitate isn't tested.", "known_errors": "In our tests on 6 cases in conducting compounds, twice the area moved the lowest segregation energy by 0.03 eV on average (3% of the mean size, and at most 0.05 eV), and the change in the work of separation by 0.02 eV on average (2% of the mean size, and at most 0.03 eV). Harder searches on other potentials found a form over 0.05 eV lower, in the bulk or at the boundary, in 1 of 20 random cases, and on the faces in 1 of 20. The wider cells were of NiAl, RuAl and TiN, the searches were in those, ZrN and TaN, and neither had a silicide or an antisite.", "lab_check": "Too few measurements could be compared to pass or fail our segregation energies in conducting compounds. Against the only one, a loosely measured free energy in NiAl, r²SCAN bound the guest too strongly, by 438% of the measured size.", "clean_boundary": {"method": "r²SCAN", "crystal": "CsCl type", "sigma": 5, "disorientation_deg": 36.87, "energy_J_m2": 1.503, "excess_volume_A": 0.47, "work_of_separation_J_m2": 3.5, "roomiest_hole_radius_A": 2.24, "roomiest_hole_radius_in_the_bulk_A": 1.67, "repeat_in_coincidence_cells": 1, "found_by": "A search of 1,000 trials on interatomic potentials, ranked by the learned PET-MAD, varied the grains' slide, the boundary's number of atoms and its repeat, at the crystal's composition. r²SCAN relaxed the lowest candidates, and this is the lowest of those that ended soundly, or the simplest that ties with it."}, "in_the_perfect_crystal": [{"form": "in place of Al", "r²SCAN": {"site_without_the_guest": {"neighbours": "8 Rh at a mean 2.58 Å and 6 Al at a mean 2.98 Å", "Voronoi_volume_A3": 13.2}, "guest_to_neighbours_A": {"Rh": [2.61, 2.61, 2.61, 2.61, 2.61, 2.61, 2.61, 2.61], "Al": [3.01, 3.01, 3.01, 3.01, 3.01, 3.01]}, "guest_Voronoi_volume_A3": 13.7, "largest_move_of_the_host_A": 0.03, "guest_Bader_charge_e": 1.45, "guest_Hirshfeld_moment_muB": 0.0}, "PBEsol": {"guest_Hirshfeld_moment_muB": 0.0}, "RPBE": {"guest_Hirshfeld_moment_muB": 0.0}}], "at_the_boundary": [{"form": "in place of Al, on the plane (the roomiest site)", "such_places_per_nm2": 3.56, "r²SCAN": {"site_without_the_guest": {"neighbours": "8 Rh at a mean 2.71 Å and 6 Al at a mean 3.10 Å", "Voronoi_volume_A3": 15.7}, "guest_to_neighbours_A": {"Rh": [2.68, 2.69, 2.69, 2.69, 2.75, 2.76, 2.76, 2.76], "Al": [3.01, 3.01, 3.16, 3.16, 3.22, 3.22]}, "guest_Voronoi_volume_A3": 16.0, "largest_move_of_the_host_A": 0.04, "guest_Hirshfeld_moment_muB": 0.0, "segregation_energy_eV": -1.13}, "PBEsol": {"guest_Hirshfeld_moment_muB": 0.0}, "RPBE": {"guest_Hirshfeld_moment_muB": 0.0}}, {"form": "in place of Al, 1.9 Å from the plane", "such_places_per_nm2": 7.13, "r²SCAN": {"site_without_the_guest": {"neighbours": "8 Rh at a mean 2.64 Å and 5 Al at a mean 3.01 Å", "Voronoi_volume_A3": 14.4}, "guest_to_neighbours_A": {"Rh": [2.5, 2.5, 2.71, 2.71, 2.73, 2.73, 2.74, 2.74], "Al": [2.98, 3.01, 3.01, 3.02, 3.23]}, "guest_Voronoi_volume_A3": 15.0, "largest_move_of_the_host_A": 0.07, "guest_Hirshfeld_moment_muB": 0.0, "segregation_energy_eV": -0.99}}, {"form": "in place of Al, 3.1 Å from the plane (the tightest site)", "such_places_per_nm2": 7.13, "r²SCAN": {"site_without_the_guest": {"neighbours": "8 Rh at a mean 2.57 Å and 6 Al at a mean 3.02 Å", "Voronoi_volume_A3": 13.2}, "guest_to_neighbours_A": {"Rh": [2.48, 2.48, 2.63, 2.63, 2.64, 2.64, 2.69, 2.69], "Al": [2.99, 3.01, 3.01, 3.02, 3.08, 3.16]}, "guest_Voronoi_volume_A3": 13.8, "largest_move_of_the_host_A": 0.1, "guest_Bader_charge_e": 1.48, "guest_Hirshfeld_moment_muB": 0.0, "segregation_energy_eV": -0.75}}, {"form": "in place of Al, 1.3 Å from the plane", "such_places_per_nm2": 7.13, "r²SCAN": {"site_without_the_guest": {"neighbours": "6 Rh at a mean 2.55 Å and 6 Al at a mean 2.90 Å", "Voronoi_volume_A3": 14.2}, "guest_to_neighbours_A": {"Rh": [2.55, 2.55, 2.67, 2.67, 2.69, 2.69], "Al": [2.57, 3.0, 3.01, 3.02, 3.02, 3.06]}, "guest_Voronoi_volume_A3": 15.4, "largest_move_of_the_host_A": 0.17, "guest_Hirshfeld_moment_muB": 0.0, "segregation_energy_eV": -0.39}}], "lowest_form": {"segregation_energy_eV": {"r²SCAN": -1.13, "PBEsol": -1.04, "RPBE": -0.94}, "agreement": "The methods agree on the sign. In r²SCAN, PBEsol and RPBE the boundary binds the guest. They span 0.19 eV, or 17% of the largest."}, "cohesion": {"method": "The cell is parted at a weak cut, though not the weakest, by 13 Å of vacuum, with a dipole correction, and relaxed. The change in the work of separation is the guest's energy on the faces less that in its lowest form at the boundary (Rice and Wang's measure), so a positive one strengthens it and a negative one embrittles it. This is ideal brittle parting, with no plasticity, and it matters only as far as the guest gathers there. r²SCAN relaxed 3 of the potential's forms on the faces.", "lab_check": "Too few measurements could be compared to pass or fail our changes to cohesion in conducting compounds. r²SCAN had the right sign for 0 of 2 guests that mechanical tests find to strengthen NiAl's boundaries, or for 2 of 2 with the guest left where the cut finds it. No other compound was checked.", "with_the_guest_in_its_lowest_form_on_or_just_under_either_face": {"form": "in place of Al, 2.5 Å beneath the outermost plane of a face that ends in Al", "r²SCAN": {"site_without_the_guest": {"neighbours": "8 Rh at a mean 2.56 Å and 6 Al at a mean 2.96 Å", "Voronoi_volume_A3": 12.9}, "guest_to_neighbours_A": {"Rh": [2.53, 2.53, 2.57, 2.57, 2.67, 2.67, 2.67, 2.67], "Al": [2.79, 3.0, 3.0, 3.01, 3.09, 3.1]}, "guest_Voronoi_volume_A3": 13.6, "largest_move_of_the_host_A": 0.17, "guest_Bader_charge_e": 1.52, "guest_Hirshfeld_moment_muB": 0.0, "change_in_work_function_eV": -0.05, "segregation_energy_eV": -1.04}, "PBEsol": {"guest_Hirshfeld_moment_muB": 0.0}, "RPBE": {"guest_Hirshfeld_moment_muB": 0.0}, "change_in_work_of_separation_eV_per_guest": {"r²SCAN": 0.09, "PBEsol": 0.04, "RPBE": 0.04}, "at_this_coverage": {"r²SCAN": {"J_m2": 0.02, "percent_of_the_clean_work": 0.5}}, "agreement": "In r²SCAN it raises the work of this parting, which may not be the easiest. In PBEsol and RPBE the value is within 0.05 eV of zero. They span 0.05 eV, or 56% of the largest."}, "with_the_guest_left_where_that_cut_finds_it": {"form": "in place of Al, 1.4 Å beneath the outermost plane of a face that ends in Rh, though open to the vacuum", "r²SCAN": {"site_without_the_guest": {"neighbours": "6 Rh at a mean 2.54 Å and 5 Al at a mean 3.00 Å"}, "guest_to_neighbours_A": {"Rh": [2.44, 2.44, 2.63, 2.63, 2.73, 2.73], "Al": [3.01, 3.03, 3.03, 3.1, 3.18]}, "largest_move_of_the_host_A": 0.13, "guest_Bader_charge_e": 1.35, "guest_Hirshfeld_moment_muB": 0.13, "change_in_work_function_eV": 0.24, "segregation_energy_eV": -0.68}, "PBEsol": {"guest_Hirshfeld_moment_muB": 0.0}, "RPBE": {"guest_Hirshfeld_moment_muB": 0.0}, "change_in_work_of_separation_eV_per_guest": {"r²SCAN": 0.46, "PBEsol": 0.39, "RPBE": 0.4}, "at_this_coverage": {"r²SCAN": {"J_m2": 0.09, "percent_of_the_clean_work": 2.5}}, "agreement": "The methods agree on the sign. In r²SCAN, PBEsol and RPBE it raises the work of this parting, which isn't the easiest. They span 0.07 eV, or 15% of the largest."}}, "structure": {"about": "The lowest form at the boundary, relaxed in r²SCAN, in Å, from the guest outwards. The boundary is normal to z.", "cell": [[8.936, 0.0, 0.0], [0.0, 9.419, 0.0], [0.0, 0.0, 25.427]], "atoms": "Nb 0.00 0.00 0.00; Rh 1.50 -1.80 -1.32; Rh -1.50 -1.80 1.32; Rh -1.50 -1.80 -1.32; Rh 1.50 -1.80 1.32; Rh 1.49 0.98 -2.10; Rh -1.50 0.98 -2.10; Rh -1.49 0.98 2.10; Rh 1.50 0.98 2.10; Al 3.01 0.01 0.00; Al -3.01 0.02 0.00; Al 0.00 2.88 -1.29; Al 0.00 2.88 1.30; Al 0.00 -0.92 -3.08; Al 0.00 -0.92 3.08; Al 0.00 -3.72 -1.94; Al 0.00 -3.72 1.94; Al 2.97 2.88 -1.30; Al -2.97 2.87 1.31; Al -2.98 2.87 -1.30; Al 2.97 2.88 1.31; Al 2.99 -0.92 -3.07; Al -2.99 -0.92 3.08; Al -2.99 -0.92 -3.07; Al 2.99 -0.92 3.08; Al 0.00 1.89 -3.98; Al 0.00 1.89 3.98; Rh -1.50 4.62 0.01; Rh 1.50 4.62 0.00; Rh 4.47 -1.81 -1.31; Rh -4.47 -1.81 1.31; Rh 4.47 0.99 -2.09; Rh -4.47 0.99 2.10; Rh 1.49 3.84 -3.07; Rh -1.49 3.84 -3.07; Rh -1.49 3.83 3.07; Rh 1.49 3.83 3.07; Rh 1.49 -2.83 -4.03; Rh -1.49 -2.83 -4.03; Rh -1.49 -2.83 4.03; Rh 1.49 -2.83 4.03; Al 2.99 -3.74 -1.94; Al -2.99 -3.74 -1.94; Al -2.99 -3.74 1.95; Al 2.99 -3.74 1.95; Rh 1.49 0.02 -4.96; Rh -1.49 0.02 -4.96; Rh 1.49 0.02 4.97; Rh -1.49 0.02 4.97; Al 2.99 1.89 -3.99; Al -2.99 1.89 -3.99; Al -2.99 1.89 4.00; Al 2.99 1.89 4.00; Al 0.00 -1.89 -5.88; Al 0.00 -1.89 5.88; Rh 4.47 4.56 0.00; Rh 4.47 3.83 -3.07; Rh -4.47 3.83 3.07; Rh 4.47 -2.83 -4.03; Rh -4.47 -2.83 4.03; Rh 4.47 0.01 -4.97; Rh -4.47 0.01 4.97; Rh 1.49 2.84 -5.87; Rh -1.49 2.84 -5.87; Rh -1.49 2.84 5.87; Rh 1.49 2.84 5.87; Al 0.00 -4.68 -4.95; Al 0.00 -4.68 4.96; Al 2.98 -1.89 -5.88; Al -2.98 -1.89 -5.88; Al -2.98 -1.89 5.88; Al 2.98 -1.89 5.88; Al 0.00 0.95 -6.85; Al 0.00 0.95 6.85; Al 2.98 -4.68 -4.96; Al -2.98 -4.68 -4.96; Al -2.98 -4.68 4.96; Al 2.98 -4.68 4.96; Al 2.98 0.95 -6.85; Al -2.98 0.95 -6.85; Al 2.98 0.95 6.85; Al -2.98 0.95 6.85; Rh 4.47 2.84 -5.88; Rh -4.47 2.84 5.88; Rh 1.49 -0.95 -7.76; Rh -1.49 -0.95 -7.76; Rh 1.49 -0.95 7.76; Rh -1.49 -0.95 7.77; Rh 1.49 -3.77 -6.86; Rh -1.49 -3.77 -6.86; Rh 1.49 -3.78 6.86; Rh -1.49 -3.77 6.86; Al 0.00 3.74 -7.77; Al 0.00 3.74 7.78; Rh 4.47 -0.95 -7.76; Rh 4.47 -0.95 7.77; Rh 4.47 -3.77 -6.86; Rh 4.47 -3.77 6.86; Rh 1.49 1.88 -8.70; Rh -1.49 1.88 -8.70; Rh 1.49 1.88 8.70; Rh -1.49 1.88 8.70; Al 2.98 3.74 -7.77; Al -2.98 3.74 -7.77; Al -2.98 3.74 7.77; Al 2.98 3.74 7.78; Al 0.00 -2.83 -8.75; Al 0.00 -2.83 8.75; Al 0.00 -0.02 -9.66; Al 0.00 -0.02 9.66; Al 2.98 -2.83 -8.75; Al -2.98 -2.83 -8.75; Al 2.98 -2.83 8.75; Al -2.98 -2.83 8.75; Rh 4.47 1.89 -8.70; Rh 4.47 1.89 8.70; Al 2.98 -0.02 -9.66; Al -2.98 -0.02 -9.66; Al 2.98 -0.02 9.66; Al -2.98 -0.02 9.66; Rh 1.49 4.64 -9.66; Rh -1.49 4.64 -9.66; Rh 1.49 4.64 9.66; Rh -1.49 4.64 9.66; Rh -1.49 -1.92 -10.64; Rh 1.49 -1.92 -10.64; Rh 1.49 -1.92 10.64; Rh -1.49 -1.92 10.64; Al 0.00 2.77 -10.77; Al 0.00 2.77 10.78; Al 2.98 2.77 -10.77; Al -2.98 2.77 -10.77; Al 2.98 2.77 10.78; Al -2.98 2.77 10.78; Rh 1.49 0.86 -11.42; Rh -1.49 0.86 -11.42; Rh 1.49 0.86 11.42; Rh -1.49 0.86 11.42; Rh 4.47 4.64 -9.66; Rh 4.47 4.64 9.66; Rh 4.47 -1.92 -10.64; Rh 4.47 -1.92 10.64; Al 0.00 -3.81 -11.41; Al 0.00 -3.81 11.41; Rh 4.47 0.86 -11.42; Rh 4.47 0.86 11.42; Al 2.98 -3.81 -11.41; Al -2.98 -3.81 -11.41; Al 2.98 -3.81 11.41; Al -2.98 -3.81 11.41; Al 0.00 -0.97 -12.71; Al 2.98 -0.97 -12.71; Al -2.98 -0.97 -12.71; Rh 1.49 3.89 -12.71; Rh -1.49 3.89 -12.71; Rh 4.47 3.89 -12.71"}, "run_times": ["relaxations with the learned potential PET-MAD, which propose the guest's sites, 3 runs (128 to 156 atoms): 54 to 121 s each on 16 vCPUs (AMD EPYC).", "r²SCAN relaxation, 8 runs (128 to 156 atoms): 104 to 293 s each on 8 vCPUs (AMD EPYC, Intel Xeon).", "r²SCAN single point, with a search for lower electronic states, in the DFT code, 3 runs (128 to 156 atoms): 32 to 116 s each on one H100.", "r²SCAN single point, with a search for lower electronic states, in the DFT code, 6 runs (128 to 156 atoms): 467 to 1,909 s each on 16 vCPUs (AMD EPYC, AMD EPYC 9755, Intel Xeon).", "PBEsol stresses of the perfect crystal, for its lattice, in the DFT code (2 atoms): 10 s on 16 vCPUs (AMD EPYC).", "PBEsol single point, with a search for lower electronic states, in the DFT code (128 atoms): 59 s on 16 vCPUs (AMD EPYC).", "PBEsol single point, with a search for lower electronic states, in the DFT code, 4 runs (128 to 156 atoms): 21 to 41 s each on one H100.", "RPBE stresses of the perfect crystal, for its lattice, in the DFT code (2 atoms): 8 s on 16 vCPUs (AMD EPYC).", "RPBE single point, with a search for lower electronic states, in the DFT code (128 atoms): 215 s on 16 vCPUs (Intel Xeon).", "RPBE single point, with a search for lower electronic states, in the DFT code, 3 runs (128 to 156 atoms): 17 to 36 s each on one H200.", "PBEsol single point, with a search for lower electronic states, in the DFT code, 2 runs (156 atoms): 23 to 37 s each on one H200.", "RPBE single point, with a search for lower electronic states, in the DFT code, 3 runs (156 atoms): 24 to 41 s each on one H100.", "r²SCAN relaxation (156 atoms): 18 s on one H200.", "r²SCAN relaxation, 3 runs (156 atoms): 304 to 529 s each on 16 vCPUs (AMD EPYC, Intel Xeon).", "r²SCAN relaxation (156 atoms): 12 s on one H100.", "r²SCAN single point, with a search for lower electronic states, in the DFT code (156 atoms): 58 s on one H200."]}